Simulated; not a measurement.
{"formula": "Co(BrO4)2·6H2O", "space_group": "P-3m1", "property": "refractive index and optical absorption", "method": {"name": "r²SCAN+rVV10 by independent particles, moved to HSE06's gap, without excitons, local fields, phonons or spin–orbit coupling", "program": "dft", "known_error": "We have no test on magnets, and in our tests on 54 other crystals with direct gaps over 1.2 eV, it missed the refractive index measured below the gap by 3% on average."}, "notes": ["The onsets share the error of HSE06's gap. In our tests on 44 magnetic insulators of 3d metals, HSE06 missed the measured gap, mostly an edge of absorption, by 0.7 eV on average, and was usually too wide.", "The remaining notes are on the crystal's structure and ground state.", "Without a U, the gap in r²SCAN+rVV10 of a compound with moments on an open d shell can be several times too narrow.", "r²SCAN+rVV10 can choose the wrong magnetic order, or give one to a crystal that really has none."], "caution": "Some of these results are doubtful; see the notes after them.", "structure": {"cell": {"a": 7.809, "c": 5.302}, "sites": [["Co", "1a", 0, 0, 0], ["H", "12j", 0.0687, 0.3375, 0.2251], ["Br", "2d", "1/3", "2/3", 0.6688], ["O", "2d", "1/3", "2/3", 0.3637], ["O", "6i", 0.1263, 0.8737, 0.2204], ["O", "6i", 0.4462, 0.5538, 0.7749]], "relaxed_in": "r²SCAN+rVV10", "starting_structure": "a measured one from the Crystallography Open Database"}, "values": {"refractive_index_at_long_wavelengths": 1.6, "electronic_permittivity": 2.56, "refractive_index_at_589_nm": 1.62, "refractive_index_at_589_nm_by_polarisation": {"across c": 1.63, "along c": 1.59}, "birefringence_at_long_wavelengths": 0.036, "birefringence_at_589_nm": 0.036, "abbe_number": 59, "onset_of_direct_absorption_at_1_per_μm_eV": 5.32, "onset_above_band_gap_eV": 1.85, "onset_of_direct_absorption_at_10_per_μm_eV": 7.43, "direct_absorption_at_589_nm_per_μm": 0, "efficiency_of_an_ideal_solar_cell_0.5_μm_thick_by_direct_absorption_percent": 0.1}, "ground_state": {"method": "r²SCAN+rVV10", "program": "dft", "energy_above_hull_meV_per_atom": 160, "magnetic_order": "ferromagnetic", "kind_of_order_is_decided_in_this_method": false}, "notes_on_the_results": {"notes": ["Every transition is moved up by 2.22 eV, which makes the least direct gap 3.48 eV, as in HSE06. That is also its band gap, to within 0.02 eV.", "The transition across r²SCAN+rVV10's least direct gap, at Γ, is forbidden or nearly so: its Kane energy 2|p|²/m is under 0.01 eV. No transition at that point up to 3.0 eV higher has a mean Kane energy of 1 eV.", "Direct absorption that is under 1 per μm, but can still matter in a thick piece, begins at the least direct gap of 3.48 eV.", "Some polarisation reaches 1 per μm at 5.03 eV, and each has done so by 5.29 eV. But they don't all reach it at once until 6.54 eV. By axis, it is first reached at 5.29 eV across c and 5.03 eV along c.", "Up to 10 eV, the mean ε₂, smoothed by 0.1 eV, has a peak of 2.1 at 8.6 eV.", "The shift exceeds the gap that it corrects, so the strength of the absorption near the edge is uncertain. Where that absorption is strong, the index is uncertain too, even at long wavelengths. In a magnet one shift for all transitions is crude, and those within an ion's own shell, which colour many such crystals, are missing.", "The remaining notes are on the crystal's structure and ground state.", "Its volume ends 8% smaller and its cell's c ends 6% shorter than in the measured structure from which it began. The calculation leaves out thermal and zero-point expansion.", "The magnetic order is undecided, since the lowest states are too close to rank with confidence."]}, "run_times": {"this_property": ["HSE06 single point with band energies (29 atoms, 36 k-points, bands at 2 k-points, spin-polarised): 36 s on 16 vCPUs (AMD EPYC).", "r²SCAN+rVV10 single point with independent-particle optics (29 atoms, 288 k-points, 140 bands, k·p interpolation between the k-points, spin-polarised): 57 s on 16 vCPUs (AMD EPYC).", "r²SCAN+rVV10 single point with independent-particle optics (29 atoms, 288 k-points, 1 k-point for the optics, 40 empty bands, spin-polarised): 47 s on 16 vCPUs (AMD EPYC).", "Together these used 37 vCPU-minutes."]}}